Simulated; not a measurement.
{"formula": "Ag6ZnGa", "space_group": "P-1", "property": "relaxed structure and formation energy", "method": {"name": "r²SCAN", "program": "dft", "known_error": "On alloys and other crystals with few anions or none in our tests, it missed measured formation enthalpies by 0.05 eV per atom and volumes by 1.5% on average. Its competing phases and elements may have used any of our builds. Put on one zero, their energies agreed within 0.13 meV per atom in nine of ten, but about one magnetic run in fifty ended in another state."}, "notes": ["A learned potential took the relaxation's first steps, and DFT finished it. No distortion of lower symmetry was looked for, except any that an order of spins or orbitals brings, so the crystal may be unstable against one.", "The hull is built from a list of measured and predicted phases of these elements, in the same method. Most of those were relaxed by a learned potential and then loosely by DFT, which in a few left the potential's cell as it was.", "In our tests the cohesive energies of 22 transition metals missed by 0.4 eV per atom on average, and a compound carries its elements' errors in proportion.", "The states at the Fermi level are averaged over about 0.1 eV.", "A label such as Ag1 counts that element's sites, in the structure's order.", "The crystal's structure is within 0.1 Å of space group R-3.", "The formation energy is relative to fcc Ag, hcp Zn and α-Ga.", "Our list of phases has no other structure of this formula, so none was compared."], "structure": {"cell": {"a": 5.193, "b": 5.234, "c": 5.209, "alpha": 92.95, "beta": 92.95, "gamma": 92.85}, "sites": [["Ag", "2i", 0.0624, 0.7509, 0.4367], ["Ag", "2i", 0.249, 0.5656, 0.9359], ["Ag", "2i", 0.4366, 0.0643, 0.7509], ["Zn", "1a", 0, 0, 0], ["Ga", "1h", 0.5, 0.5, 0.5]], "relaxed_in": "r²SCAN", "before_relaxation": {"source": "a calculated one from the Alexandria database", "space_group": "P-1", "cell": {"a": 4.937, "b": 5.424, "c": 5.445, "alpha": 92, "beta": 93.17, "gamma": 93.28}, "sites": [["Ag", "2i", 0.0257, 0.7518, 0.4493], ["Ag", "2i", 0.2499, 0.5769, 0.9245], ["Ag", "2i", 0.4751, 0.048, 0.7499], ["Zn", "1a", 0, 0, 0], ["Ga", "1h", 0.5, 0.5, 0.5]]}}, "values": {"formation_energy_eV_per_atom": 0.056, "energy_above_hull_meV_per_atom": 83, "cohesive_energy_eV_per_atom": 2.63, "band_gap_eV": 0.0, "states_at_fermi_level_per_eV_per_atom": 0.37, "unenhanced_sommerfeld_coefficient_mJ_per_K2_per_mol_of_atoms": 0.86, "density_g_per_cm3": 9.21, "volume_Å3_per_atom": 17.63, "magnetic_order": "none", "dimensions_of_bonding": 3, "is_polar": false, "nearest_neighbours_Å": {"Ag–Zn": 2.68, "Ag–Ga": 2.69}, "neighbours": {"Ag1": "2 Zn at 2.69 and 3.19 Å, 2 Ga at 2.69 and 3.18 Å and 8 Ag at 2.77 to 2.96 Å", "Ag2": "2 Zn at 2.69 and 3.21 Å, 2 Ga at 2.69 and 3.19 Å and 8 Ag at 2.77 to 2.97 Å", "Ag3": "2 Zn at 2.68 and 3.18 Å, 2 Ga at 2.70 and 3.21 Å and 8 Ag at 2.77 to 2.97 Å", "Zn": "12 Ag (6 at 2.68 to 2.69 and 6 at 3.18 to 3.21 Å)", "Ga": "12 Ag (6 at 2.69 to 2.70 and 6 at 3.18 to 3.21 Å)"}, "lowest_mixture_of_other_formulas": [{"formula": "Ag4ZnGa", "space_group": "Pnma", "share_of_atoms": 0.75, "formation_energy_eV_per_atom": -0.036, "structure_is_from": "Alexandria"}, {"formula": "Ag", "share_of_atoms": 0.25}], "energy_above_that_mixture_meV_per_atom": 83}, "notes_on_the_results": {"notes": ["No lower state came from starting with parallel spins."]}, "run_times": {"relaxation_and_ground_state": ["The learned potential PET-MAD, first guess at the structure, which DFT may not use (8 atoms): 12 s on 4 vCPUs (Intel Xeon).", "r²SCAN single point, 2 runs (8 atoms): 31 s (250 k-points, light settings) and 33 s (72 k-points, spin-polarised) on 4 vCPUs (Intel Xeon).", "r²SCAN single point, 2 runs (8 atoms, 250 k-points, spin-polarised, light settings): 15 to 21 s each on 16 vCPUs (Intel Xeon).", "r²SCAN relaxation, 3 runs (8 atoms): from 28 s (280 k-points, 9 steps) to 68 s (640 k-points, 7 steps) on 16 vCPUs (Intel Xeon), summing to 2.1 min.", "r²SCAN single point with band energies (8 atoms, 360 k-points, bands at 778 k-points): 40 s on 16 vCPUs (Intel Xeon).", "Together these used 58 vCPU-minutes."]}}